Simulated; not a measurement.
{"formula": "Cu2GeTeS2", "space_group": "Imm2", "property": "surface energy and band edges", "of": {"face": "(0 1 1)", "terminations": ["half a plane of Cu, with Te at 0.45 Å beneath it as cut", "half a plane of Cu, with S at 1.14 Å beneath it as cut"]}, "method": {"name": "r²SCAN on a slab", "program": "dft"}, "notes": ["The cut leaves half of one plane on each side, and a face that ends in a whole plane can have very different values.", "The cut breaks 6.0 Cu–S (2.30 Å) and 6.0 Cu–Te (2.61 Å) bonds per nm², for the two new faces together.", "The slab's two sides differ, so its energy and stress are their means, and any pair of numbers is in the order of the terminations.", "The slab is bare and stoichiometric. A learned potential (PET-OMat) chose its cut.", "The values leave out spin–orbit coupling.", "The remaining notes are on the crystal's structure and ground state.", "r²SCAN puts Cu's and Ag's filled d levels too high, so such a compound's gap is typically 0.6 to 1.1 eV too narrow, and can close."], "caution": "Some of these results are doubtful; see the notes after them.", "structure": {"cell": {"a": 3.933, "b": 11.466, "c": 5.55}, "sites": [["Cu", "4d", 0, 0.3153, 0], ["Ge", "2a", 0, 0, 0.0869], ["Te", "2b", 0, 0.5, 0.2739], ["S", "4d", 0, 0.1706, 0.2858]], "relaxed_in": "r²SCAN", "starting_structure": "a calculated one, made by putting other elements into a structure from the Materials Project or the Crystallography Open Database and relaxing it with the learned potential PET-OMat", "slab": {"atoms": 60, "thickness_A": 25.0, "surface_cell": {"a": 6.67, "b": 7.87, "gamma": 107.2}}}, "values": {"mean_surface_energy_J_per_m2": null, "ionisation_energy_eV": null, "electron_affinity_eV": null}, "ground_state": {"method": "r²SCAN", "program": "dft", "energy_above_hull_meV_per_atom": 25, "magnetic_order": "none"}, "notes_on_the_results": {"notes": ["As cut, the slab seems to have an electric field inside, from a polar cut or from charge that passes between its sides, and it wasn't relaxed. Another termination of this face needn't have one. Such a field tilts a slab's levels, and makes its energy depend on its thickness. So its figures are unreliable, and none is given as a value."], "on_the_method": {"known_error": "None applies, since it gives no value."}}, "run_times": {"this_property": ["The learned potential PET-OMat, first guess at the structure, which DFT may not use (6 atoms): 9 s on 4 vCPUs (Intel Xeon).", "The learned potential PET-OMat, screening and relaxations of candidate slabs, 5 runs (at most 128 atoms): from 43 s (1 face) to 3.1 min (14 faces) on 16 vCPUs, summing to 6.7 min.", "r²SCAN single point, 14 runs: from 32 s (24 atoms, 48 k-points, cell with vacuum) to 6.5 min (72 atoms, 50 k-points, cell with vacuum) on 16 vCPUs, summing to 24 min.", "r²SCAN single point, 8 runs: from 10 s (6 atoms, 275 k-points) to 87 s (18 atoms, 48 k-points, cell with vacuum) on 4 vCPUs, summing to 5.1 min.", "r²SCAN relaxation in a fixed cell, 5 runs (cell with vacuum): from 20 s (18 atoms, 24 k-points, 4 steps) to 5.2 min (72 atoms, 21 k-points, 5 steps) on 16 vCPUs (Intel Xeon), summing to 10 min.", "r²SCAN single point with band energies (24 atoms, 48 k-points, bands at 33 k-points, cell with vacuum): 34 s on 16 vCPUs (Intel Xeon).", "r²SCAN single point with band energies, 2 runs (6 atoms, bands at 1 k-point): 14 s (135 k-points) and 20 s (144 k-points) on 4 vCPUs.", "HSE06 single point with band energies (6 atoms, 135 k-points, bands at 5 k-points): 26 s on 16 vCPUs (Intel Xeon).", "HSE06 single point, 2 runs (cell with vacuum): 41 s (18 atoms, 15 k-points) and 9.1 min (48 atoms, 8 k-points) on 16 vCPUs (Intel Xeon).", "Together these used 14 vCPU-hours.", "These runs were for 6 cuts of its faces together."]}}